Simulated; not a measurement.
{"material": "amorphous SiO₂/largely crystalline HfO₂ with an oxide layer of 75% Th and 25% Mo", "family": "dipole layers between amorphous silica and largely crystalline hafnia", "design": {"dopant": "Mo", "codopant": "Th", "share": 75}, "added_cations_1e14_per_cm2": {"Mo": 1.81, "Th": 5.44}, "method": "Learned potentials made this structure. NEP89 quenched the two films, and PET-MAD relaxed them, and then, with every mass set to 25 u, melted the middle of the stack at 5000 K, held it at 3200 K for 4.5 ps, cooled it to 1400 K in 9 ps and then to 100 K, and relaxed it. r²SCAN at 500 eV (PAW, Γ point, dipole correction) then relaxed it for up to 12 steps, towards 0.12 eV/Å. Atoms tagged 0 stayed where the potentials put them, and those tagged 2 moved as one body. The undoped stacks' and crystalline oxides' values were calculated beforehand in the DFT code, with the same PAW files. A threshold shift is the vacuum step of a blank, which is the same stack with a layer of HfO₂, less this stack's.", "check_against_measurements": "This method missed its check: for six elements, differences between mean shifts were 0.32 V off, where 0.25 was allowed and predicting no change gives 0.44. That supports a large change's direction, and not its size. The other quantities are unchecked. No measured shift was compared for Mo. No measured shift was compared for Th.", "limits": "There is no silicon channel, gate metal or fixed charge, and the layer was put at the interface by hand. The potentials have no explicit long-range electrostatics. PET-MAD's energies favour large dipoles more than r²SCAN's do, so it probably exaggerates differences between layers. The slab's free faces can set its gap. The melt's height is fixed by an assumed volume for each oxide, which the added thickness mostly repeats.", "note": "This is one small glass. Its step scatters from glass to glass by 0.6 to 1.2 V, depending on the layer, so only the mean of many is a prediction. A state's shares are as the DFT code divides it among the atoms, and another division would give other shares.", "zero_of_the_shifts": "The blank only adds HfO₂ to HfO₂, which should shift nothing, yet its vacuum step lies 0.26 ± 0.05 V from that of the stack with no layer, for an unknown cause. So the zero of these shifts is unsure by about that much, and those from the blank were mostly more negative than the measured ones.", "threshold_shift_of_all_cells_V": {"mean": -0.302, "standard_error": 0.068, "cells": 125, "mean_from_the_stack_with_no_layer": -0.033}, "r2SCAN": {"vacuum_step_hafnia_less_silica_eV": -1.912, "slab_gap_eV": 2.163, "highest_filled_state_shares": {"O": 0.93, "Si": 0.0, "Hf": 0.07, "Th": 0.0, "Mo": 0.0}, "lowest_empty_state_shares": {"O": 0.39, "Si": 0.0, "Hf": 0.02, "Th": 0.02, "Mo": 0.57}, "threshold_shift_V": 0.268, "largest_force_left_eV_per_angstrom": 0.118, "dopants": {"Mo": {"effective_coordination_number": 4.22, "oxygen_bond_angstrom": 1.813, "share_of_its_oxygens_on_Si": 0.11, "share_of_its_oxygens_on_Hf": 0.44}, "Th": {"effective_coordination_number": 5.42, "oxygen_bond_angstrom": 2.316, "share_of_its_oxygens_on_Si": 0.43, "share_of_its_oxygens_on_Hf": 0.63}}, "Si_O_Si_bridges": 40, "oxygens_on_one_Si": 16, "O_O_bonds": 0}, "structure_from_the_learned_potentials": {"cell_angstrom": [10.5, 10.5, 30.0], "elements": "O Si Si O O Si Si O O Si O O Si O O O O O Si O O O O O O O O O Si O O Si O O O Si Si O O O Si O O O Si O O Si O O Si Si Si O Si O O O O Si O O Si Si Si O Si Si O O O O O O Hf O Hf Hf O O O O Hf Hf O Hf O O O O O O Hf Hf O O Hf Hf O O Hf O O Hf Hf O O O O Hf Hf O O Hf O O Hf O O O O O Hf O O Hf O Hf O Hf O O O O Hf O O O Hf O O O O Hf O O Th Th O O O Mo O O O O Th O Th Th O O O O O Th O Mo O O", "tags": "01110100000101101000111101010101000000001111011110100011100101011101100111221122212122111222121122112212222111121121112212121211122222121122112111111111111111111111111111", "positions_angstrom": [[0.079, 10.281, 7.68], [8.272, 2.689, 11.284], [7.3, 6.562, 9.821], [1.0, 3.654, 9.892], [1.404, 2.57, 7.476], [7.076, 3.827, 8.92], [5.028, 10.358, 7.044], [2.867, 2.865, 5.366], [10.083, 4.404, 7.7], [9.795, 4.608, 6.088], [2.537, 8.238, 8.448], [9.787, 10.275, 12.259], [1.362, 2.436, 5.855], [2.873, 3.943, 19.001], [6.889, 1.516, 14.002], [9.0, 10.304, 5.521], [8.736, 6.897, 10.544], [5.268, 10.115, 8.623], [1.043, 3.939, 8.276], [8.203, 4.44, 5.737], [8.199, 9.594, 9.43], [6.271, 6.023, 10.962], [9.805, 2.615, 11.843], [0.595, 9.195, 10.052], [4.459, 1.349, 6.741], [4.309, 5.851, 15.224], [0.972, 0.906, 5.464], [6.56, 7.785, 9.062], [0.024, 10.211, 6.042], [1.76, 6.935, 14.399], [4.045, 9.175, 6.511], [7.044, 3.188, 13.845], [6.815, 3.069, 7.52], [0.403, 8.743, 5.521], [2.076, 5.134, 7.881], [9.358, 0.05, 8.732], [3.682, 5.298, 8.103], [0.218, 3.483, 5.328], [10.279, 6.094, 5.638], [7.656, 1.917, 5.401], [5.101, 4.922, 10.685], [10.277, 5.085, 11.75], [9.516, 6.357, 15.445], [7.562, 1.263, 11.304], [0.621, 7.326, 6.261], [3.975, 5.482, 9.663], [4.341, 4.582, 12.033], [6.521, 9.35, 9.489], [6.206, 9.459, 11.075], [2.228, 7.192, 6.051], [4.035, 9.537, 15.838], [4.264, 2.882, 6.212], [7.805, 0.562, 6.266], [8.265, 0.832, 7.811], [0.307, 0.027, 10.982], [8.326, 3.278, 9.79], [7.4, 5.404, 8.679], [6.435, 10.212, 6.262], [4.238, 3.925, 7.469], [10.194, 6.594, 11.23], [4.31, 6.599, 7.349], [0.932, 6.734, 10.181], [3.308, 7.849, 7.06], [0.497, 3.668, 11.447], [1.09, 7.947, 9.113], [10.031, 0.939, 9.878], [7.058, 3.302, 5.949], [0.875, 8.131, 13.723], [2.417, 9.279, 16.064], [5.545, 3.432, 5.332], [0.199, 7.421, 7.846], [1.562, 0.819, 11.583], [9.046, 7.137, 21.073], [10.252, 8.767, 14.8], [4.213, 3.655, 23.146], [0.331, 3.658, 24.621], [2.358, 8.759, 20.695], [0.671, 4.608, 19.9], [5.629, 5.41, 22.664], [3.099, 5.405, 22.858], [2.773, 0.154, 24.669], [3.434, 0.086, 20.919], [6.877, 1.904, 24.247], [5.656, 6.326, 16.536], [8.35, 5.406, 22.859], [6.878, 8.904, 24.247], [1.768, 9.42, 13.401], [7.412, 7.462, 16.581], [7.718, 7.845, 13.802], [8.022, 7.154, 24.671], [5.582, 3.658, 24.619], [5.626, 1.908, 22.661], [2.333, 2.963, 17.254], [1.628, 8.903, 24.248], [0.459, 3.744, 18.067], [10.465, 7.55, 12.507], [1.628, 5.404, 24.249], [4.214, 7.156, 23.148], [9.795, 0.22, 17.639], [4.628, 8.119, 16.247], [1.628, 1.904, 24.247], [0.332, 0.158, 24.62], [8.115, 3.851, 14.839], [9.465, 3.655, 23.147], [9.464, 7.157, 23.147], [0.331, 7.16, 24.623], [0.377, 1.909, 22.663], [1.482, 1.286, 16.377], [2.01, 4.552, 16.024], [7.218, 8.549, 20.768], [8.06, 5.339, 20.444], [3.1, 8.904, 22.859], [8.471, 8.962, 19.368], [6.198, 2.944, 18.026], [8.023, 0.154, 24.67], [4.3, 6.188, 17.943], [5.065, 1.622, 15.249], [4.3, 3.589, 21.141], [2.772, 7.152, 24.671], [3.099, 1.907, 22.858], [6.518, 6.784, 20.33], [8.35, 8.906, 22.859], [4.45, 10.488, 18.97], [2.774, 3.654, 24.672], [1.237, 6.63, 19.93], [9.463, 0.156, 23.146], [0.695, 9.431, 19.784], [3.013, 2.255, 20.466], [0.543, 8.086, 17.474], [4.213, 0.156, 23.146], [5.581, 0.16, 24.62], [0.379, 5.41, 22.664], [8.35, 1.906, 22.857], [5.581, 7.158, 24.622], [10.08, 7.798, 19.245], [0.378, 8.908, 22.663], [8.13, 9.872, 15.666], [6.626, 1.345, 16.683], [6.878, 5.404, 24.248], [5.628, 8.908, 22.664], [3.782, 7.35, 21.05], [6.579, 4.222, 19.635], [8.024, 3.654, 24.671], [1.366, 10.178, 17.701], [3.212, 2.099, 14.426], [9.537, 1.742, 15.396], [7.528, 10.142, 12.647], [1.294, 1.037, 13.748], [2.987, 9.017, 18.771], [6.751, 4.702, 17.043], [5.916, 9.569, 19.761], [8.562, 0.919, 16.571], [7.41, 3.605, 12.331], [2.384, 1.22, 18.747], [1.567, 3.372, 12.637], [9.452, 4.001, 20.904], [9.14, 4.391, 16.714], [4.664, 10.225, 14.519], [3.279, 4.386, 13.874], [4.528, 5.481, 20.089], [4.435, 2.906, 16.829], [4.367, 0.2, 16.935], [5.785, 3.665, 9.896], [4.999, 1.87, 19.286], [8.302, 2.559, 17.783], [2.38, 6.881, 16.543], [1.532, 3.318, 21.039], [8.613, 7.892, 15.28], [9.224, 5.77, 18.822], [5.511, 3.48, 14.331]]}, "structure_after_r2SCAN": {"cell_angstrom": [10.5, 10.5, 30.0], "elements": "O Si Si O O Si Si O O Si O O Si O O O O O Si O O O O O O O O O Si O O Si O O O Si Si O O O Si O O O Si O O Si O O Si Si Si O Si O O O O Si O O Si Si Si O Si Si O O O O O O Hf O Hf Hf O O O O Hf Hf O Hf O O O O O O Hf Hf O O Hf Hf O O Hf O O Hf Hf O O O O Hf Hf O O Hf O O Hf O O O O O Hf O O Hf O Hf O Hf O O O O Hf O O O Hf O O O O Hf O O Th Th O O O Mo O O O O Th O Th Th O O O O O Th O Mo O O", "tags": "01110100000101101000111101010101000000001111011110100011100101011101100111221122212122111222121122112212222111121121112212121211122222121122112111111111111111111111111111", "positions_angstrom": [[0.079, 10.281, 7.68], [8.304, 2.518, 11.248], [7.351, 6.553, 9.785], [1.016, 3.605, 9.88], [1.404, 2.57, 7.476], [7.118, 3.79, 8.928], [5.028, 10.358, 7.044], [2.867, 2.865, 5.366], [10.083, 4.404, 7.7], [9.795, 4.608, 6.088], [2.537, 8.238, 8.448], [9.85, 10.15, 12.276], [1.362, 2.436, 5.855], [2.908, 3.561, 18.957], [6.906, 1.25, 13.909], [9.0, 10.304, 5.521], [8.769, 6.926, 10.543], [5.268, 10.115, 8.623], [1.043, 3.939, 8.276], [8.203, 4.44, 5.737], [8.199, 9.578, 9.41], [6.309, 6.04, 10.925], [9.83, 2.511, 11.833], [0.588, 9.106, 10.055], [4.459, 1.349, 6.741], [4.398, 5.612, 15.214], [0.972, 0.906, 5.464], [6.619, 7.75, 8.972], [0.024, 10.211, 6.042], [1.867, 6.677, 14.374], [4.045, 9.175, 6.511], [7.064, 2.918, 13.781], [6.815, 3.069, 7.52], [0.403, 8.743, 5.521], [2.076, 5.134, 7.881], [9.358, 0.05, 8.732], [3.682, 5.298, 8.103], [0.218, 3.483, 5.328], [10.279, 6.094, 5.638], [7.656, 1.917, 5.401], [5.139, 4.932, 10.672], [10.201, 4.987, 11.678], [9.64, 5.983, 15.275], [7.645, 1.071, 11.28], [0.621, 7.326, 6.261], [3.995, 5.479, 9.662], [4.424, 4.573, 12.038], [6.522, 9.304, 9.445], [6.191, 9.321, 11.028], [2.228, 7.192, 6.051], [4.144, 9.21, 15.797], [4.264, 2.882, 6.212], [7.805, 0.562, 6.266], [8.265, 0.832, 7.811], [0.334, -0.069, 10.978], [8.336, 3.142, 9.767], [7.5, 5.354, 8.7], [6.435, 10.212, 6.262], [4.238, 3.925, 7.469], [10.219, 6.509, 11.193], [4.31, 6.599, 7.349], [0.957, 6.643, 10.146], [3.308, 7.849, 7.06], [0.491, 3.594, 11.43], [1.105, 7.886, 9.112], [10.058, 0.876, 9.902], [7.058, 3.302, 5.949], [1.001, 7.902, 13.73], [2.538, 8.898, 16.041], [5.545, 3.432, 5.332], [0.199, 7.421, 7.846], [1.609, 0.679, 11.576], [9.114, 6.696, 20.998], [10.356, 8.482, 14.831], [4.267, 3.193, 23.069], [0.385, 3.196, 24.543], [2.446, 8.315, 20.599], [0.751, 4.164, 19.818], [5.682, 4.948, 22.586], [3.152, 4.943, 22.781], [2.826, -0.308, 24.591], [3.512, -0.356, 20.842], [6.93, 1.442, 24.169], [5.78, 6.021, 16.502], [8.404, 4.944, 22.781], [6.931, 8.442, 24.169], [1.85, 9.221, 13.434], [7.59, 7.108, 16.512], [7.846, 7.548, 13.722], [8.076, 6.692, 24.593], [5.636, 3.196, 24.541], [5.679, 1.446, 22.584], [2.405, 2.605, 17.186], [1.682, 8.441, 24.171], [0.522, 3.338, 17.977], [10.57, 7.398, 12.497], [1.681, 4.942, 24.172], [4.268, 6.694, 23.07], [9.872, -0.127, 17.568], [4.821, 7.852, 16.282], [1.681, 1.442, 24.169], [0.385, -0.304, 24.542], [8.171, 3.523, 14.77], [9.518, 3.193, 23.069], [9.517, 6.695, 23.069], [0.384, 6.698, 24.545], [0.43, 1.447, 22.586], [1.558, 0.924, 16.298], [2.116, 4.241, 15.999], [7.278, 8.108, 20.693], [8.142, 4.905, 20.36], [3.154, 8.442, 22.781], [8.526, 8.508, 19.283], [6.27, 2.552, 17.942], [8.076, -0.308, 24.592], [4.413, 5.835, 17.903], [5.106, 1.314, 15.174], [4.359, 3.13, 21.071], [2.826, 6.69, 24.594], [3.153, 1.445, 22.78], [6.587, 6.343, 20.276], [8.403, 8.444, 22.781], [4.534, 10.081, 18.895], [2.827, 3.192, 24.595], [1.314, 6.193, 19.825], [9.517, -0.306, 23.068], [0.761, 9.002, 19.733], [3.062, 1.81, 20.408], [0.608, 7.699, 17.407], [4.266, -0.306, 23.068], [5.634, -0.303, 24.542], [0.432, 4.948, 22.587], [8.403, 1.444, 22.779], [5.634, 6.696, 24.544], [10.151, 7.386, 19.175], [0.431, 8.446, 22.585], [8.168, 9.559, 15.595], [6.685, 1.007, 16.572], [6.932, 4.942, 24.171], [5.682, 8.446, 22.586], [3.845, 6.892, 20.977], [6.641, 3.803, 19.575], [8.077, 3.192, 24.594], [1.428, 9.814, 17.62], [3.257, 1.866, 14.38], [9.613, 1.393, 15.308], [7.575, 9.896, 12.577], [1.321, 0.832, 13.733], [3.055, 8.608, 18.684], [6.83, 4.353, 16.994], [5.977, 9.12, 19.678], [8.641, 0.566, 16.489], [7.394, 3.405, 12.282], [2.435, 0.818, 18.676], [1.58, 3.319, 12.605], [9.518, 3.561, 20.822], [9.185, 4.06, 16.643], [4.74, 9.908, 14.47], [3.352, 4.165, 13.839], [4.605, 5.029, 20.006], [4.502, 2.576, 16.784], [4.409, -0.096, 16.875], [5.815, 3.672, 9.887], [5.074, 1.458, 19.196], [8.374, 2.195, 17.693], [2.509, 6.552, 16.556], [1.575, 2.865, 20.971], [8.763, 7.523, 15.184], [9.294, 5.352, 18.738], [5.55, 3.217, 14.3]]}, "run_times": ["melt and quench of 2 cells with the learned potential PET-MAD, 64 runs (170 atoms): 2,316 to 6,025 s each on 4 vCPUs (AMD EPYC, Intel Xeon).", "r²SCAN relaxation, 127 runs (170 atoms): 137 to 1,621 s each on 16 vCPUs (AMD EPYC, Intel Xeon).", "HSE06 single point, 4 runs (170 atoms): 528 to 2,302 s each on 16 vCPUs (AMD EPYC, Intel Xeon)."]}